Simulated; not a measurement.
{"formula": "BiPtTeO6", "space_group": "P-31c", "property": "optical response and colour of a metal", "method": {"name": "r²SCAN", "program": "dft", "known_error": "In our tests on 21 metals, its reflectance near 633 nm missed the measured one by 4 percentage points in the median, but by 19 to 28 in copper, TiN and AuAl₂, and in an earlier test by 38 in VN."}, "notes": ["The spectrum is that of independent particles, without local fields or spin–orbit coupling. The free electrons' damping isn't calculated, but taken as 0.1 eV. The transitions between bands are smeared by 0.1 eV, and their lifetimes, which would smooth peaks and dips, are left out.", "A reflectance is a flat surface's at normal incidence, and the colour is that of its mirror reflection in daylight. They and ε are means over polarisations. The film is free-standing and has that mean ε, and the sunlight is AM1.5G. The sphere is far smaller than the wavelength, and a value for a range is a mean over photon energy.", "The lowest plasmon is taken as the first energy at which ε₁ rises through zero with an ε₂ under 2, or under 5 if that zero is sharp. The strongest peak of energy loss can lie far higher."], "values": {"unscreened_plasma_energy_of_free_electrons_eV": 2.32, "least_unscreened_plasma_energy_over_polarisations_eV": 2.27, "polarisation_of_plasmon_and_onset": "none, as they are those of the mean ε", "lowest_plasmon_eV": 1.45, "interband_onset_eV": null, "width_of_clear_window_above_plasmon_eV": 0.74, "reflectance_percent": {"450 nm": 26, "550 nm": 22, "633 nm": 15, "650 nm": 14}, "permittivity_at_633_nm": {"ε1": 5.2, "ε2": 0.09}, "interband_ε2": {"0.5 eV": 10, "0.75 eV": 13, "1 eV": 7.1, "1.25 eV": 4.3, "1.5 eV": 0.58, "2 eV": 0.06, "3 eV": 5.7, "5 eV": 5.4}, "colour_CIELAB": {"L*": 53, "a*": -6, "b*": -7, "C*": 9}, "sunlight_absorbed_by_an_opaque_piece_percent": 73, "daylight_through_a_10_nm_film_percent": 78, "width_of_hyperbolic_range_eV": 0.0, "absorption_of_a_small_sphere_in_water_um2_per_um3": {"400 to 700 nm": 5.8, "700 to 1350 nm": 14}, "mean_interband_ε2_from_800_to_2500_nm": 7.5}, "structure": {"cell": {"a": 5.342, "c": 10.027}, "sites": [["Bi", "2b", 0, 0, 0], ["Pt", "2c", "1/3", "2/3", 0.25], ["Te", "2d", "2/3", "1/3", 0.25], ["O", "12i", -0.0051, 0.359, 0.1414]], "relaxed_in": "r²SCAN", "starting_structure": "a calculated one from the Alexandria database"}, "ground_state": {"method": "r²SCAN", "program": "dft", "energy_above_hull_meV_per_atom": 106, "magnetic_order": "none"}, "notes_on_the_results": {"notes": ["The free electrons' plasma energy is 2.32 eV (2.3 across c and 2.4 along c). With the transitions between bands, the lowest plasmon lies at 1.45 eV, where the mean ε₁ rises through zero and ε₂, with the free electrons' part, is 1.1. By axis, the lowest plasmons are: 1.51 eV (a zero at 0.46 eV is too damped) across c and none under 8 eV (a zero at 1.12 eV is too damped) along c.", "Up to 8 eV, the mean ε₂ of the transitions between bands has local peaks of 15 at 0.7 eV, 5.7 at 3.3 eV and 7.9 at 6.2 eV. It is already over 1 at 0.3 eV, the lowest energy that is looked at, so no onset is given. But it falls under 1 higher up. Counting only energies below 5 eV, it stays there longest from 1.45 eV, and that stretch ends at 2.19 eV. It stays under 1 from the plasmon up to 2.19 eV, which is a clear window of 0.74 eV.", "At 633 nm, depending on the polarisation, it reflects 14% across c and 17% along c, a contrast of 3 points.", "Between 0.5 and 5 eV, a small sphere of it in water absorbs with its most prominent peak at 1.39 eV, where its cross-section for each volume is 34 μm² per μm³ and ε is −2.2 + 2.4i for the polarisation that absorbs most. The sphere's plasmon needs ε₁ near −3.5 and a small ε₂.", "From 1.13 eV to 1.50 eV, ε₁ is negative for one polarisation and positive for another, and that is the widest of several such stretches. But to count as hyperbolic it has to be larger in size than ε₂ in both, and no such range is 0.05 eV wide. Within that stretch it comes nearest at 1.40 eV, where ε is −2.1 + 2.2i across c and 1.8 + 1.1i along c.", "The remaining notes are on the crystal's structure and ground state.", "Spin–orbit coupling takes the ground state's density of states at the Fermi level from 0.20 to 0.28 per eV per atom."]}, "run_times": {"this_property": ["r²SCAN single point with independent-particle optics (18 atoms, 320 k-points, 87 empty bands): 19 min on 16 vCPUs (AMD EPYC)."]}}